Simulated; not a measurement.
{"step": "MoF6* + Si* → MoF5* + SiF*", "face": "Mo(321)", "about": "Part of a network of reactions for the thermal atomic layer deposition of Mo on itself. The slab was cut from the crystal at rev-vdW-DF2's lattice (a = 3.149 Å), and is 8.2 Å thick, with its lowest 45% of atoms held. It has narrow (110) terraces, between close-packed steps. In rev-vdW-DF2's tests of this slab with Cl, CO and an adatom, a finer k-mesh than the energies' moved an energy of adsorption by up to 0.02 eV (0.9%), a wider cell (where the site was the same) by 0.010 eV (0.5%), and more held layers by 0.007 eV (0.4%), where the percentages are of those energies' mean size.", "method": "Plane-wave PAW DFT in our DFT code. rev-vdW-DF2 made the structures and vibrations, from starts that learned potentials proposed, and r²SCAN+rVV10, optB88-vdW and RPBE are single points on those structures. optB88-vdW is close kin to rev-vdW-DF2, so their agreement shows little, and RPBE has no dispersion, so it binds large fragments too weakly. A star marks what is adsorbed. Each fragment is alone in its cell on a clean face, where a film that grows is crowded and rough. Energies are electronic, with no zero-point energy unless they say so. The slab is Mo66, with its lowest 30 atoms held, in a cell of 1.11 nm² by 25 Å, with a dipole correction. Its k-mesh is 2×2 shifted for structures and 3×3 for energies, which are extrapolated from a Gaussian smearing of 0.2 eV. Each energy had a search for lower electronic states. rev-vdW-DF2's also tested for a magnet, and the other methods have spin only where it found one. Wavenumbers are with the slab held still, so by the reduced mass the stretch of a bond to one of its atoms is too low, by up to about half where that atom is much the lighter. Reactants and products are each at their lowest found, and apart, from runs that aren't among those timed here. For a metal complex that any cycle doses, a whole silane, H2, O2, O3 and N2O, that is only among the forms in which it lands from the gas. Atoms count as bonded within 1.22 times the sum of their covalent radii plus 0.1 Å, and hollows of different stacking aren't told apart.", "search": "The learned potential PET-MAD began 18 scans and 40 guesses with the bonds half made, and refined the lowest, which it also tried at 24 other places. Another learned potential climbed from 32 copies of the lowest tops. DFT tried 2 of the lowest paths, and a lower one may exist. Moves between sites and conformers are taken to be faster than the step. One calculator jumped between all these structures, which is the likely cause of any warning on its trajectory's energy.", "known_errors": ["Against 15 barriers of small molecules on Ru, Rh, Ir and NiAl, derived from measurements (three are those of functionals that match molecular beams, one of them RPBE), the mean absolute error was 0.41 eV (46% of the mean size) in rev-vdW-DF2, 0.50 (55%) in r²SCAN+rVV10, 0.35 (39%) in optB88-vdW and 0.16 (18%) in RPBE. On average rev-vdW-DF2 put the 7 from the gas 0.56 eV (77%) too low, the 5 splittings on the surface 0.29 eV (31%) too low and the 3 recombinations 0.28 eV (22%) too high. In rev-vdW-DF2, 29 differences between them of over 0.2 eV (0.87 on average) were 58% off, and 86% had the right sign. So rev-vdW-DF2 missed our pass mark (0.2 eV and 25%, with differences under 50% off and 85% right in sign). RPBE met it. Trends between faces are barely tested. No measured case had a halogen, a precursor or a large ligand, or was on Mo or a silicide.", "In all 26 whole reactions that were checked against tabulated enthalpies (of metal halides, carbonyls and RuO₄), all four methods put the way from the gaseous precursor to the film too far uphill, by a mean 1.6 to 1.9 eV a molecule (47% to 57% of the mean size). Their spread doesn't show this error, and how it's shared among the steps is unknown.", "A random 162 steps were searched again on PET-MAD alone, about three times as hard and from another seed. In rev-vdW-DF2 its top was over 0.1 eV lower (about 14% of a typical barrier) in 24, and that much higher in 11. Only 10 of the lower ones were converged saddles that lead to the products, and those were at most 0.5 eV lower.", "As a test of the program alone, VASP made r²SCAN+rVV10 single points on the same structures for 1099 steps of smaller fragments without spin. Its barriers differed from our DFT code's by a mean 0.004 eV (0.6% of their mean size), and by at most 0.03."], "outcome": "On the lowest proposed path DFT couldn't converge this step's saddle, so the barrier is only an estimate, which may be too high or too low. The top is no stationary point: DFT relaxed it with its reacting coordinates held where PET-MAD's path was highest, and with springs on any other bond within the adsorbate that was about to part. ", "in_rev-vdW-DF2": {"apart": {"Si*": "Si to 6 Mo", "MoF5*": "Mo to 6 Mo; F to 1 Mo (×4)", "SiF*": "Si to 6 Mo"}, "at_the_top": {"bonds_to_the_slab_Å": {"Mo1–Mo(s)": [2.72, 2.84, 2.92, 3.47], "F2–Mo(s)": [2.02], "F4–Mo(s)": [2.07, 2.22], "F5–Mo(s)": [2.25], "F7–Mo(s)": [2.3, 2.38], "Si8–Mo(s)": [2.47, 2.5, 2.71, 2.71, 2.93]}, "own_bonds_Å": {"Mo1–F2": 2.29, "Mo1–F3": 1.88, "Mo1–F4": 2.29, "Mo1–F5": 2.03, "Mo1–F6": 1.9, "Mo1–F7": 2.25, "F7–Si8": 2.11}, "bader_charge_e": -2.12, "bader_charges_e": {"Mo1": 1.77, "F2": -0.69, "F3": -0.59, "F4": -0.68, "F5": -0.66, "F6": -0.6, "F7": -0.76, "Si8": 0.09}, "work_function_eV": {"clean": 4.45, "with_it": 5.52}, "d_band_centre_of_the_bonded_atoms_when_clean_eV": -0.19, "largest_move_of_a_slab_atom_Å": 0.24, "wavenumbers_cm-1": "49i 50 84 85 118 157 162 173 194 198 209 217 225 245 269 298 302 334 367 423 441 458 574 608", "structure_Å": "Mo1 0.00 0.00 1.89; F2 0.58 -2.16 1.42; F3 1.43 -0.39 3.06; F4 1.71 1.48 1.50; F5 -0.49 1.93 2.29; F6 -1.26 -1.07 2.83; F7 -2.09 0.42 1.16; Si8 -2.92 -1.46 0.69; Mo(s) -0.88 -0.30 -0.66; Mo(s) 1.13 -2.21 -0.53; Mo(s) 0.12 2.24 0.15; Mo(s) 2.24 0.13 0.03; Mo(s) -2.83 1.64 -0.74; Mo(s) -1.81 -2.73 -1.43; Mo(s) -3.87 -0.84 -1.55; Mo(s) -5.78 -1.59 0.05; Mo(s) -3.86 -3.65 0.02"}}, "notes": ["MoF6* has no energy, as it relaxed to MoF4* + 2 F*."], "run_times": ["a search for a fragment's poses with the learned potential PET-MAD (73 atoms): 2,243 s on 16 vCPUs (Intel Xeon).", "a search for a step's saddles with the learned potential PET-MAD (74 atoms): 1,771 s on 16 vCPUs (AMD EPYC).", "rev-vdW-DF2 search for a saddle and its ends in our DFT code, with the learned potential PET-MAD choosing the steps, 2 runs (74 atoms): 1,716 to 3,403 s each on 16 vCPUs (AMD EPYC, Intel Xeon).", "rev-vdW-DF2 relaxation of a slab in our DFT code (66 atoms): 29 s on 16 vCPUs (AMD EPYC).", "rev-vdW-DF2 single point on a slab in our DFT code, with a search for lower electronic states, 3 runs (66 to 74 atoms): 16 to 485 s each on 16 vCPUs (AMD EPYC).", "r²SCAN+rVV10 single point on a slab in our DFT code, with a search for lower electronic states, 2 runs (66 to 74 atoms): 117 to 134 s each on 16 vCPUs (AMD EPYC).", "optB88-vdW single point on a slab in our DFT code, with a search for lower electronic states, 2 runs (66 to 74 atoms): 36 to 114 s each on 16 vCPUs (AMD EPYC, Intel Xeon).", "RPBE single point on a slab in our DFT code, with a search for lower electronic states, 2 runs (66 to 74 atoms): 34 to 68 s each on 16 vCPUs (AMD EPYC, Intel Xeon).", "searches for saddles and their ends with a learned potential, and not DFT (74 atoms): 55 s on one shared H100.", "rev-vdW-DF2 force constants of an adsorbate by finite differences in our DFT code, 2 runs (74 atoms): 302 to 471 s each on 16 vCPUs (AMD EPYC)."]}